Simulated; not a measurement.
{"formula": "Sr2IrCu3Ge4", "space_group": "P-4m2", "property": "relaxed structure and formation energy", "method": {"name": "r²SCAN", "program": "dft", "known_error": "On alloys and other crystals with few anions or none in our tests, it missed measured formation enthalpies by 0.05 eV per atom and volumes by 1.5% on average. Its competing phases and elements may have used any of our builds. Put on one zero, their energies agreed within 0.13 meV per atom in nine of ten, but about one magnetic run in fifty ended in another state."}, "notes": ["A learned potential took the relaxation's first steps, and DFT finished it. No distortion of lower symmetry was looked for, except any that an order of spins or orbitals brings, so the crystal may be unstable against one.", "The values with spin–orbit coupling rest on a further run, with no atom moved. All the others leave it out.", "The hull is built from a list of measured and predicted phases of these elements, in the same method. Most of those were relaxed by a learned potential and then loosely by DFT, which in a few left the potential's cell as it was.", "In our tests the cohesive energies of 22 transition metals missed by 0.4 eV per atom on average, and a compound carries its elements' errors in proportion.", "The states at the Fermi level are averaged over about 0.1 eV.", "A label such as Cu1 counts that element's sites, in the structure's order.", "The formation energy is relative to fcc Sr (ferromagnetic in r²SCAN, unlike the real metal; the moments lower that metal by about 8 meV per Sr atom), fcc Ir, fcc Cu and diamond Ge.", "Our list of phases has no other structure of this formula, so none was compared."], "values": {"formation_energy_eV_per_atom": -0.416, "energy_above_hull_meV_per_atom": 67, "cohesive_energy_eV_per_atom": 4.21, "band_gap_eV": 0.0, "states_at_fermi_level_per_eV_per_atom": 0.42, "unenhanced_sommerfeld_coefficient_mJ_per_K2_per_mol_of_atoms": 0.99, "density_g_per_cm3": 7.6, "volume_Å3_per_atom": 18.54, "magnetic_order": "none", "formation_energy_with_spin_orbit_eV_per_atom": -0.414, "band_gap_with_spin_orbit_eV": 0.0, "states_at_fermi_level_with_spin_orbit_per_eV_per_atom": 0.4, "dimensions_of_bonding": 3, "is_polar": false, "nearest_neighbours_Å": {"Cu–Ge": 2.48, "Ir–Ge": 2.48, "Sr–Cu": 3.24}, "neighbours": {"Sr": "6 Cu (4 at 3.24 and 2 at 3.36 Å), 8 Ge (4 at 3.28 and 4 at 3.31 Å) and 2 Ir at 3.36 Å [1 more Ge at 3.89 Å]", "Ir": "4 Ge at 2.48 Å, 4 Cu at 3.00 Å and 4 Sr at 3.36 Å", "Cu1": "4 Ge at 2.48 Å, 4 Ir at 3.00 Å and 4 Sr at 3.36 Å", "Cu2": "5 Ge (4 at 2.50 and 1 at 2.53 Å) and 4 Sr at 3.24 Å", "Ge1 and Ge2": "4 Cu at 2.50 Å, 4 Ge at 3.00 Å and 4 Sr at 3.31 Å [distorted cuboctahedron]", "Ge3": "2 Ir at 2.48 Å, 3 Cu (2 at 2.48 and 1 at 2.53 Å) and 4 Sr at 3.28 Å [1 more Sr at 3.89 Å]"}, "lowest_mixture_of_other_formulas": [{"formula": "SrCu2Ge2", "space_group": "I4/mmm", "share_of_atoms": 0.75, "formation_energy_eV_per_atom": -0.403, "structure_is_from": "the Materials Project"}, {"formula": "SrIr2Ge2", "space_group": "I4/mmm", "share_of_atoms": 0.25, "formation_energy_eV_per_atom": -0.721, "structure_is_from": "the Materials Project"}], "energy_above_that_mixture_meV_per_atom": 67}, "structure": {"cell": {"a": 4.245, "c": 10.289}, "sites": [["Sr", "2g", 0, 0.5, 0.2526], ["Ir", "1a", 0, 0, 0], ["Cu", "1b", 0.5, 0.5, 0], ["Cu", "2g", 0, 0.5, 0.6292], ["Ge", "1c", 0.5, 0.5, 0.5], ["Ge", "1d", 0, 0, 0.5], ["Ge", "2g", 0, 0.5, 0.8747]], "relaxed_in": "r²SCAN", "before_relaxation": {"source": "a calculated one from the Alexandria database", "space_group": "P-4m2", "cell": {"a": 4.294, "c": 10.332}, "sites": [["Sr", "2g", 0, 0.5, 0.2512], ["Ir", "1a", 0, 0, 0], ["Cu", "1b", 0.5, 0.5, 0], ["Cu", "2g", 0, 0.5, 0.6298], ["Ge", "1c", 0.5, 0.5, 0.5], ["Ge", "1d", 0, 0, 0.5], ["Ge", "2g", 0, 0.5, 0.8748]]}}, "notes_on_the_results": {"notes": ["No lower state came from starting with parallel or opposed spins."]}, "run_times": {"relaxation_and_ground_state": ["The learned potential PET-MAD, first guess at the structure, which DFT may not use (10 atoms): 11 s on 4 vCPUs (AMD EPYC).", "r²SCAN single point, 8 runs (10 atoms): from 13 s (196 k-points, light settings) to 29 s (486 k-points) on 4 vCPUs (AMD EPYC), summing to 2.8 min.", "r²SCAN single point, 3 runs (20 atoms, spin-polarised, light settings): from 18 s (100 k-points) to 27 s (128 k-points) on 16 vCPUs (AMD EPYC), summing to 63 s.", "r²SCAN relaxation (10 atoms, 196 k-points, 5 steps): 32 s on 4 vCPUs (AMD EPYC).", "r²SCAN single point with band energies (10 atoms, 256 k-points, bands at 126 k-points): 19 s on 16 vCPUs (AMD EPYC).", "r²SCAN single point with density of states (10 atoms, 147 k-points, 1,176-point k-mesh for the density of states): 41 s on 4 vCPUs (AMD EPYC).", "r²SCAN+SOC single point with density of states (10 atoms, 147 k-points, 1,176-point k-mesh for the density of states): 48 s on 16 vCPUs (AMD EPYC).", "Together these used 51 vCPU-minutes."]}}